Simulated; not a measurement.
{"formula": "CuAlTeO6", "space_group": "P4_2nm", "property": "refractive index and optical absorption", "method": {"name": "r²SCAN by independent particles, moved to HSE06's gap, without excitons, local fields, phonons or spin–orbit coupling", "program": "dft", "known_error": "We have no test on magnets, and in our tests on 54 other crystals with direct gaps over 1.2 eV, it missed the refractive index measured below the gap by 3% on average."}, "notes": ["The onsets share the error of HSE06's gap. In our tests on nine magnetic oxides of copper, HSE06's gap was always wider than the measured one, by 1.4 eV on average.", "The remaining notes are on the crystal's structure and ground state.", "r²SCAN can choose the wrong magnetic order, or give one to a crystal that really has none."], "caution": "Some of these results are doubtful; see the notes after them.", "values": {"refractive_index_at_long_wavelengths": 2.38, "electronic_permittivity": 5.66, "refractive_index_at_589_nm": 2.75, "refractive_index_at_589_nm_by_polarisation": {"across c": 2.81, "along c": 2.63}, "birefringence_at_long_wavelengths": 0.017, "birefringence_at_589_nm": 0.183, "abbe_number": null, "onset_of_direct_absorption_at_1_per_μm_eV": 2.41, "onset_above_band_gap_eV": 0.21, "onset_of_direct_absorption_at_10_per_μm_eV": 2.69, "direct_absorption_at_589_nm_per_μm": 0, "efficiency_of_an_ideal_solar_cell_0.5_μm_thick_by_direct_absorption_percent": 12.9}, "structure": {"cell": {"a": 4.494, "c": 8.86}, "sites": [["Cu", "2a", 0, 0, 0], ["Al", "2a", 0, 0, 0.33], ["Te", "2a", 0, 0, 0.6658], ["O", "4c", 0.1901, 0.1901, 0.4972], ["O", "4c", 0.1957, 0.1957, 0.1713], ["O", "4c", 0.1988, 0.1988, 0.8285]], "relaxed_in": "r²SCAN", "starting_structure": "a calculated one from the Alexandria database"}, "ground_state": {"method": "r²SCAN", "program": "dft", "energy_above_hull_meV_per_atom": 21, "magnetic_order": "antiferromagnetic"}, "notes_on_the_results": {"notes": ["Every transition is moved up by 1.30 eV, which makes the least direct gap 2.34 eV, as in HSE06. The band gap in HSE06 is 2.20 eV, and without phonons nothing is absorbed between the two.", "The transition across r²SCAN's least direct gap is forbidden or nearly so: its Kane energy 2|p|²/m is under 0.01 eV. The first transition at that point whose mean Kane energy is 1 eV or more lies 2.76 eV higher.", "The polarisations' onsets lie close together: their spread, from where one reaches 1 per μm to where all do, is 0.05 eV.", "Up to 9 eV, the mean ε₂, smoothed by 0.1 eV, has peaks of 11 at 2.9 eV, 2.9 at 4.6 eV and 1.2 at 8.1 eV.", "The mean index rises by 0.7006 from 656 to 486 nm, for an Abbe number of 2.5, which doesn't count, since the crystal absorbs at or near those wavelengths.", "Sunlight (AM1.5G) offers 10.6 mA/cm² above the band gap of 2.20 eV, of which a film 500 nm thick on a mirror, with no reflection at its front, absorbs 7.4 by direct transitions. With only the radiative loss of a perfect absorber with that gap, a film's efficiency would be 12.9%. That is as uncertain as the absorption near the edge.", "The shift exceeds the gap that it corrects, so the strength of the absorption near the edge is uncertain. Where that absorption is strong, the index is uncertain too, even at long wavelengths. In a magnet one shift for all transitions is crude, and those within an ion's own shell, which colour many such crystals, are missing. If p, d or f levels of Te form a band edge, spin–orbit coupling mixes them, which can brighten a weak or forbidden transition, though not one that parity forbids.", "The order of its spins splits polarisations that the given structure makes alike, so the spread of the onsets is unsure, and the birefringence may owe something to that order.", "The remaining notes are on the crystal's structure and ground state.", "Without a U, the gap in r²SCAN of a compound with moments on an open d shell can be several times too narrow."]}, "run_times": {"this_property": ["HSE06 single point with band energies (36 atoms, 24 k-points, bands at 6 k-points, spin-polarised): 1.8 min on 16 vCPUs (AMD EPYC).", "r²SCAN single point with independent-particle optics (36 atoms, 108 k-points, 235 bands, k·p interpolation between the k-points, spin-polarised): 2.4 min on 16 vCPUs (AMD EPYC).", "r²SCAN single point with independent-particle optics (36 atoms, 108 k-points, 1 k-point for the optics, 44 empty bands, spin-polarised): 86 s on 16 vCPUs (AMD EPYC).", "Together these used 89 vCPU-minutes."]}}